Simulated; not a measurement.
{"formula": "Ag2FeSnS4", "space_group": "I-42m", "property": "electric field gradients and quadrupole couplings", "method": {"name": "r²SCAN", "program": "dft", "known_error": "In our tests on 74 crystals, none a known magnet or with a U, 83 quadrupole couplings lay typically 10% from the measured ones, but small ones can be far off, and in four salts with nearly degenerate d orbitals Fe's Mössbauer splittings were mostly 1.6 to 3 times too large."}, "notes": ["The gradients are for atoms at rest. Vzz is the tensor's principal value of largest size. A coupling is the size of eQVzz/h, for the isotope's tabulated quadrupole moment Q (Stone, IAEA, INDC(NDS)-0833, 2021).", "Spin–orbit coupling is left out, which can move the gradients at and beside Sn. In our tests it moved some heavy elements' by next to nothing, and Bi's in Bi₂Se₃ by over half.", "The gradients are those of the magnetic state, whose order, uneven filling of the orbitals or slight distortion can give a site a gradient or an asymmetry that the structure's symmetry forbids. Where it makes a site's atoms differ, the largest is given. An NQR line leaves out the hyperfine field of that order, which would split it.", "The remaining notes are on the crystal's structure and ground state.", "r²SCAN can choose the wrong magnetic order, or give one to a crystal that really has none."], "caution": "The crystal's structure or ground state is in some doubt; see the notes after the results.", "values": {"sites": {"Ag": {"Vzz_1e21_V_per_m2": -4.74, "asymmetry": 0.0}, "Fe": {"Vzz_1e21_V_per_m2": -12.4, "asymmetry": 0.03}, "Sn": {"Vzz_1e21_V_per_m2": 2.98, "asymmetry": 0.04}, "S": {"Vzz_1e21_V_per_m2": 11.4, "asymmetry": 0.29, "Vzz_axis": "towards a neighbouring Sn", "isotope": "33S", "quadrupole_coupling_size_MHz": 19.1, "highest_NQR_line_MHz": 9.69}}}, "structure": {"cell": {"a": 5.544, "c": 11.897}, "sites": [["Ag", "4d", 0, 0.5, 0.25], ["Fe", "2a", 0, 0, 0], ["Sn", "2b", 0, 0, 0.5], ["S", "8i", 0.2408, 0.2408, 0.1139]], "relaxed_in": "r²SCAN", "starting_structure": "a calculated one from the Materials Project"}, "ground_state": {"method": "r²SCAN", "program": "dft", "energy_above_hull_meV_per_atom": 26, "magnetic_order": "antiferromagnetic"}, "notes_on_the_results": {"notes": ["By Löwdin's projections, S's p orbital along the axis of Vzz holds 1.40 electrons, and the two across it 1.73 each on average. These counts move charge from anions to cations, so they compare only between sites with like neighbours, and to about 0.03 electron. They can explain a change of tens of percent in a gradient, but no smaller one.", "The remaining notes are on the crystal's structure and ground state.", "Without a U, the gap in r²SCAN of a compound with moments on an open d shell can be several times too narrow."]}, "run_times": {"this_property": ["r²SCAN single point with electric field gradients (16 atoms, 128 k-points, spin-polarised): 38 s on 16 vCPUs (AMD EPYC).", "r²SCAN single point (16 atoms, 128 k-points, spin-polarised): 83 s on 16 vCPUs (AMD EPYC).", "Together these used 32 vCPU-minutes."]}}